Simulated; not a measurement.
{"formula": "CoPt", "space_group": "P4/mmm", "property": "dilute substitutional solute", "of": {"solute": "Ag"}, "method": {"name": "r²SCAN supercell, relaxed in a fixed cell and corrected for its strain", "program": "dft", "known_error": "In pure non-magnetic metals, plain r²SCAN missed 22 measured heats of solution by 0.13 eV on average and up to 0.5, 32 changes of volume by 0.6 Å³ and up to 3.8, with transition metals' the worst, and 18 bindings with a vacancy by 0.07 eV and up to 0.2, and all three heats at saturation were 0.3 to 0.7 eV too high; no compound was checked; no magnet was checked in this functional."}, "notes": ["One atom of Ag took the place of one of Co or Pt in a ferromagnetic supercell of 64 atoms that repeats every 10.6 Å, and the atoms were relaxed in the fixed cell. Each of two unlike sites was calculated.", "No site between the atoms was calculated. Each relaxation kept its starting symmetry, so a lower form with less would have been missed. Zero-point motion and the entropy of vibrations are left out.", "The values leave out spin–orbit coupling.", "The remaining notes are on the crystal's structure and ground state.", "r²SCAN puts the magnetic metals Cr, Fe and Co too low in energy beside many of their compounds, so one that has been made can seem unstable, most of all where that element is among its competing phases.", "r²SCAN can give a metal moments that are too large, or that the real one lacks, and can choose the wrong order."], "values": {"replaces": "Co", "heat_of_solution_from_its_element_eV": 0.73, "chemical_potential_of_the_replaced_atom_for_that_heat_from_its_element_eV": -0.1, "heat_of_solution_at_saturation_eV": 0.73, "change_of_volume_Å3_per_solute_atom": 7.4}, "structure": {"cell": {"a": 2.675, "c": 3.732}, "sites": [["Co", "1a", 0, 0, 0], ["Pt", "1d", 0.5, 0.5, 0.5]], "relaxed_in": "r²SCAN", "starting_structure": "a measured one from the Crystallography Open Database"}, "ground_state": {"method": "r²SCAN", "program": "dft", "energy_above_hull_meV_per_atom": 2, "magnetic_order": "ferromagnetic"}, "notes_on_the_results": {"notes": ["Its heat of solution on Co is 0.73 eV, counted from fcc Ag (space group Fm-3m). That is for the growth of the host that favours the solute most, with a chemical potential, counted from the element at 0 K, of −0.10 eV for Co, in equilibrium with solid CoPt₂ from Alexandria. It would be 1.13 eV on Pt, in the growth that favours each. None of the compounds of Ag that were calculated would form first in that growth, so the heat at saturation is the same. The higher that is, the less dissolves.", "Relaxing moves the nearest atoms: 8 Pt by 0.06 Å outwards on average; 4 Co by 0.08 Å outwards on average. By the cell's stress and the host's bulk modulus, each atom of Ag would swell the crystal by 7.4 Å³, or 56% of a mean atom's volume. For the fixed cell's strain, 0.03 eV has been taken off its energy there. The Ag has next to no moment. It changes the crystal's net moment by −2.24 μB."]}, "run_times": {"this_property": ["Choice of a supercell: 5 s on 16 vCPUs (Intel Xeon).", "r²SCAN single point, 3 runs (2 atoms, 6,144 k-points, spin-polarised): 11 to 41 s each on 4 vCPUs, summing to 93 s.", "r²SCAN single point, 6 runs (64 atoms, spin-polarised): from 59 s (16 k-points) to 6.3 min (192 k-points) on 16 vCPUs, summing to 15 min.", "r²SCAN relaxation in a fixed cell, 4 runs (64 atoms, 16 k-points, spin-polarised): from 52 s (4 steps) to 2.0 min (5 steps) on 16 vCPUs (AMD EPYC), summing to 5.4 min.", "Together these used 5.6 vCPU-hours.", "Its runs, timed or not, include those on the perfect crystal, but not any shared ones behind its elements' energies and its competing phases."]}}